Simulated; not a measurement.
{"formula": "MgFe4(PO4)4", "space_group": "P-1", "property": "relaxed structure and formation energy", "method": {"name": "r²SCAN+U (U = 2.5 eV on Fe)", "program": "dft", "known_error": "On oxides and halides with a U in our tests, it missed measured formation enthalpies by 0.03 eV per atom and volumes by 1% on average. Its competing phases and elements may have used any of our builds. Put on one zero, their energies agreed within 0.13 meV per atom in nine of ten, but about one magnetic run in fifty ended in another state."}, "notes": ["A learned potential took the relaxation's first steps, and DFT finished it. No distortion of lower symmetry was looked for, except any that an order of spins or orbitals brings, so the crystal may be unstable against one.", "The hull is built from a list of measured and predicted phases of these elements, in the same method. Most of those were relaxed by a learned potential and then loosely by DFT, which in a few left the potential's cell as it was.", "The energies of the metals with a U, and of O₂, F₂ and Cl₂, each have a shift that is fitted to measured formation enthalpies.", "A label such as Fe1 counts that element's sites, in the structure's order.", "The formation energy is relative to hcp Mg, Fe's fitted energy, black P (measured enthalpies usually start from red P or else from white P, which lies higher) and O₂'s fitted energy.", "Its gap is called direct or indirect in the zone of the magnetic cell, which is twice as large as the crystal's primitive cell and folds its bands.", "In our tests on oxides, the gap in r²SCAN with a U missed measured ones by 0.5 eV on average, and was about as often too wide as too narrow.", "r²SCAN+U can choose the wrong magnetic order, or give one to a crystal that really has none."], "caution": "Some of these results are doubtful; see the notes after them.", "values": {"formation_energy_eV_per_atom": -2.24, "energy_above_hull_meV_per_atom": 85, "band_gap_eV": 1.22, "gap_is_direct": true, "least_direct_gap_eV": 1.22, "density_g_per_cm3": 3.08, "volume_Å3_per_atom": 13.53, "magnetic_order": "antiferromagnetic", "kind_of_order_is_decided_in_this_method": true, "net_moment_μB_per_formula_unit": 0.0, "dimensions_of_bonding": 3, "is_polar": false, "nearest_neighbours_Å": {"P–O": 1.52, "Fe–O": 1.87, "Mg–O": 2.06}, "neighbours": {"Mg": "6 O (2 at 2.06, 2 at 2.10 and 2 at 2.17 Å) [MgO₆ octahedron, angles 70 to 110°]", "Fe1": "5 O at 1.87 to 2.20 Å", "Fe2": "5 O at 1.94 to 2.24 Å", "P1 and P2": "4 O at 1.52 to 1.56 Å", "O1, O5 and O8": "1 P at 1.52 to 1.54 Å and 1 Fe at 1.87 to 1.95 Å (P–O–Fe 101 to 158°)", "O2 and O7": "1 P at 1.53 to 1.56 Å, 1 Fe at 1.94 to 2.10 Å and 1 Mg at 2.10 to 2.17 Å", "O3 and O6": "1 P at 1.53 to 1.56 Å and 2 Fe at 1.98 to 2.20 Å", "O4": "1 P at 1.54 Å, 1 Mg at 2.06 Å and 1 Fe at 2.24 Å"}, "shortest_distances_of_other_pairs_Å": {"Fe–Fe": 3.25, "Mg–Fe": 3.28}, "lowest_mixture_of_other_formulas": [{"formula": "Fe7(PO4)6", "space_group": "P-1", "share_of_atoms": 0.74, "formation_energy_eV_per_atom": -2.199, "structure_is_from": "the Materials Project"}, {"formula": "Mg3(PO4)2", "space_group": "P2_1/c", "share_of_atoms": 0.173, "formation_energy_eV_per_atom": -2.946, "structure_is_from": "the Materials Project"}, {"formula": "Fe3(PO4)2", "space_group": "P2_1/c", "share_of_atoms": 0.087, "formation_energy_eV_per_atom": -2.156, "structure_is_from": "the Materials Project"}], "energy_above_that_mixture_meV_per_atom": 85}, "structure": {"cell": {"a": 5.285, "b": 7.74, "c": 8.659, "alpha": 85.93, "beta": 86.26, "gamma": 73.47}, "sites": [["Mg", "1a", 0, 0, 0], ["Fe", "2i", 0.0452, 0.2072, 0.4769], ["Fe", "2i", 0.4321, 0.3118, 0.9763], ["P", "2i", 0.1055, 0.695, 0.1832], ["P", "2i", 0.3622, 0.8115, 0.6885], ["O", "2i", -0.0095, 0.3475, 0.6522], ["O", "2i", 0.127, 0.2375, 0.9278], ["O", "2i", 0.1889, 0.969, 0.5851], ["O", "2i", 0.2341, 0.8516, 0.1713], ["O", "2i", 0.2448, 0.6592, 0.6512], ["O", "2i", 0.3145, 0.5329, 0.1169], ["O", "2i", 0.3172, 0.8531, 0.86], ["O", "2i", 0.3456, 0.2246, 0.3574]], "relaxed_in": "r²SCAN+U (U = 2.5 eV on Fe)", "before_relaxation": {"source": "a calculated one from the Alexandria database", "space_group": "P-1", "cell": {"a": 5.309, "b": 8.063, "c": 8.804, "alpha": 88.23, "beta": 86.38, "gamma": 74.01}, "sites": [["Mg", "1a", 0, 0, 0], ["Fe", "2i", 0.0463, 0.1993, 0.4859], ["Fe", "2i", 0.4381, 0.3104, 0.9904], ["P", "2i", 0.0952, 0.705, 0.1714], ["P", "2i", 0.3621, 0.8141, 0.68], ["O", "2i", 0.0043, 0.3307, 0.6661], ["O", "2i", 0.1364, 0.2288, 0.9368], ["O", "2i", 0.1896, 0.9672, 0.5842], ["O", "2i", 0.2334, 0.8526, 0.1615], ["O", "2i", 0.2455, 0.6671, 0.6339], ["O", "2i", 0.2992, 0.5439, 0.1048], ["O", "2i", 0.316, 0.8512, 0.8522], ["O", "2i", 0.3444, 0.2195, 0.3647]]}}, "notes_on_the_results": {"notes": ["Through its 6 O, Mg shares edges with 2 Fe and 2 P, and corners with 2 Fe and 2 P. Through its 5 O, Fe1 shares edges with 1 Fe and 1 P, and corners with 3 P. Through its 5 O, Fe2 shares edges with 1 Mg, 1 Fe and 1 P, and corners with 1 Mg and 3 P. Through its 4 O, P1 shares edges with 1 Mg and 1 Fe, and corners with 3 Fe. Through its 4 O, P2 shares an edge with 1 Fe, and corners with 1 Mg and 3 Fe.", "No other structure of this formula was found to lie lower.", "Occupations of the d shells' natural orbitals, out of 1 for each spin, with U = 2.5 eV on Fe: Fe1, majority 1.00, 0.99 × 4 and minority 0.24, 0.18, 0.15, 0.11, 0.10; Fe2, majority 1.00 × 3, 0.99 × 2 and minority 0.99, 0.10, 0.06, 0.05, 0.04.", "The electrons with a U may settle in several states, and this is the lowest that a search found in this cell."]}, "run_times": {"relaxation_and_ground_state": ["The learned potential PET-OMat, first guess at the structure, which DFT may not use (25 atoms): 11 s on 4 vCPUs (AMD EPYC).", "r²SCAN+U single point, 46 runs (spin-polarised): from 9 s (25 atoms, 30 k-points, light settings) to 44 s (25 atoms, 120 k-points) on 16 vCPUs (AMD EPYC), summing to 13 min.", "r²SCAN+U single point (25 atoms, 30 k-points, light settings): 15 s on 4 vCPUs (AMD EPYC).", "r²SCAN+U search for the lowest filling of the orbitals (25 atoms, 12 k-points, spin-polarised, light settings): 5.3 min on 4 vCPUs (AMD EPYC).", "r²SCAN+U search for the lowest filling of the orbitals (50 atoms, 8 k-points, spin-polarised, light settings): 34 s on 16 vCPUs (AMD EPYC).", "r²SCAN+U relaxation, 3 runs (spin-polarised): from 37 s (50 atoms, 18 k-points, 7 steps) to 41 s (25 atoms, 30 k-points, 6 steps) on 16 vCPUs (AMD EPYC), summing to 2.0 min.", "r²SCAN+U single point with band energies, 2 runs (50 atoms, 60 k-points, spin-polarised): 74 s (bands at 52 k-points) and 1.8 min (bands at 69 k-points) on 16 vCPUs (AMD EPYC).", "Together these used 5.4 vCPU-hours."]}}